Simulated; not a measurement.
{"formula": "CsFeCr2O8", "space_group": "P-3", "property": "orbital make-up of the electronic states", "method": {"name": "r²SCAN+U (U = 2.5 eV on Fe and 1 eV on Cr), with Löwdin's projections of the states", "program": "our DFT code", "known_error": "In our tests on eleven compounds of Cr to Ni, VASP's U, which acts on other orbitals than our DFT code's, gave the d states 1 to 9 points more of the valence edge, in one made the lowest empty state another band's, and moved the d states' centre up by up to 0.4 eV and the anion's p down by up to 0.6 in the five where those were compared, while another choice of orbitals often changes a share by 10 to 60% of itself."}, "notes": ["Our DFT code projects the states on free atoms' orbitals, made orthogonal by Löwdin's method, and our own script averages over energy, so counts and shares are approximate.", "A shell's centre is the mean energy of the middle 80% of its filled states, over all its element's atoms, and its marks are the means around their 10% and 90% points. Its count includes its share of the bonds, so a formally empty shell has one too.", "What a shell has below the lowest energy that is counted, as in the 2s bands of N, O and F, is left out, so its count can be short.", "Energies are from the valence-band top, and states are counted down to −12 eV, or −17 for Cs 5p. A shell may have gaps between its marks, so its centre is a mean and needn't be a level. Weight in a distant band can pull a mark far out, and the centre too.", "The U lowers the filled states of the shell that it acts on and raises the empty ones, so these figures depend on its size.", "The shares of the highest filled and the lowest empty state are means over any states that are degenerate with them. Those within 0.3 eV can differ, since a flatter band nearby can outweigh that state.", "The rest of the states lies in shells that aren't named, such as most elements' outer s, or in no orbital, as between the atoms. Most metals' empty p shells aren't projected on, so their neighbours' counts and shares take in part of that weight.", "The empty d shell of Cs isn't projected on, so the other atoms' shares take in part of that weight.", "These states are calculated without spin–orbit coupling, which would split Cs 5p.", "The remaining notes are on the crystal's structure and ground state.", "In our tests on oxides, the gap in r²SCAN with a U missed measured ones by 0.5 eV on average, and was about as often too wide as too narrow.", "r²SCAN+U can choose the wrong magnetic order, or give one to a crystal that really has none."], "structure": {"cell": {"a": 5.31, "c": 8.208}, "sites": [["Cs", "1a", 0, 0, 0], ["Fe", "1b", 0, 0, 0.5], ["Cr", "2d", "1/3", "2/3", 0.2945], ["O", "2d", "1/3", "2/3", 0.0994], ["O", "6g", 0.0898, 0.3375, 0.3572]], "relaxed_in": "r²SCAN+U (U = 2.5 eV on Fe and 1 eV on Cr)", "starting_structure": "a calculated one from the Alexandria database"}, "values": {"filled_shells": {"Cs 5p": {"electrons_per_atom": 6.0, "centre_eV": -5.46, "lower_mark_eV": -5.6, "upper_mark_eV": -4.1}, "Fe 3d": {"electrons_per_atom": 5.5, "centre_eV": -5.58, "lower_mark_eV": -6.7, "upper_mark_eV": -1.6}, "Cr 3d": {"electrons_per_atom": 3.9, "centre_eV": -3.58, "lower_mark_eV": -4.9, "upper_mark_eV": -2.4}, "O 2p": {"electrons_per_atom": 4.7, "centre_eV": -2.14, "lower_mark_eV": -4.6, "upper_mark_eV": -0.4}}, "shares_within_0.3_eV_of_the_valence_band_top_percent": {"O 2p": 93, "Fe 3d": 4, "Cr 3d": 1, "the rest": 2}, "shares_within_0.3_eV_of_the_conduction_band_bottom_percent": {"Fe 3d": 48, "Cr 3d": 30, "O 2p": 19, "the rest": 3}, "shares_of_the_highest_filled_state_percent": {"O 2p": 92, "Fe 3d": 6, "Cr 3d": 1, "the rest": 2}, "shares_of_the_lowest_empty_state_percent": {"Fe 3d": 49, "Cr 3d": 32, "O 2p": 15, "the rest": 3}}, "ground_state": {"method": "r²SCAN+U", "program": "our DFT code", "energy_above_hull_meV_per_atom": 0, "magnetic_order": "antiferromagnetic"}, "notes_on_the_results": {"notes": ["The highest energy at which Cs 5p holds most of the states is −5.38 eV, and the next band begins 0.05 eV above that."]}, "run_times": {"this_property": ["Our DFT code, r²SCAN+U single point with density of states (24 atoms, 45 k-points, 539-point k-mesh for the density of states, spin-polarised): 4.5 min on 16 vCPUs (Intel Xeon)."]}}